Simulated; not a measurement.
{"formula": "Cs4Pu3Si4O17", "space_group": "C2/m", "property": "effective masses", "method": {"name": "r²SCAN without spin–orbit coupling or phonons, as the bare bands' conductivity masses, averaged over each edge's carriers at 300 K", "program": "The DFT code and BoltzTraP2 26.3.1"}, "notes": ["A carrier's mass is the harmonic mean over directions.", "The distance to the next band is the least at one k-point, among the states within 0.1 eV of the edge.", "A density-of-states mass is that of one band with both spins which would hold as many carriers.", "The moments are held in their order, which a real crystal may have lost at 300 K. Another order, even of nearly the same energy, can halve or double a heavy mass.", "Values are capped at 50 mₑ. A heavier mass is only rough, and the interpolation's noise can make it far too light.", "In reality an actinide's 5f bands are much changed by spin–orbit coupling and by correlation, which are left out, so the figures for any edge that is made of them are only a rough guide.", "Coordinates of k are in the reciprocal axes of the conventional cell.", "The remaining notes are on the crystal's structure and ground state.", "A partly filled 5f shell has several states in r²SCAN, and a calculation can end in one that is up to 0.1 eV per atom above the lowest, with another gap and another ranking of the magnetic orders.", "r²SCAN puts the filled 5f levels of plutonium too high and the empty ones too low, so the real gap may be much wider than r²SCAN's, as it was by 1.5 to 2 eV in our tests of three dioxides.", "r²SCAN can choose the wrong magnetic order, or give one to a crystal that really has none."], "caution": "Some of these results are doubtful; see the notes after them.", "structure": {"cell": {"a": 11.607, "b": 7.524, "c": 11.798, "beta": 107.73}, "sites": [["Cs", "4i", 0.3204, 0, 0.4833], ["Cs", "4i", 0.3508, 0, 0.0798], ["Pu", "2a", 0, 0, 0], ["Pu", "4i", 0.0491, 0, 0.6872], ["Si", "8j", 0.1615, 0.293, 0.2333], ["O", "2c", 0, 0, 0.5], ["O", "4i", 0.0914, 0, 0.8764], ["O", "4i", 0.386, 0, 0.786], ["O", "8j", 0.0935, 0.1993, 0.3194], ["O", "8j", 0.1246, 0.2022, 0.1021], ["O", "8j", 0.193, 0.2044, 0.7032]], "relaxed_in": "r²SCAN", "starting_structure": "a guess, made by putting other elements into another crystal's structure, and relaxing or resizing it with learned potentials"}, "values": {"electron_mass_mₑ": 1.2, "electron_masses_by_direction_mₑ": {"along c": 0.4, "normal to the bc plane": "over 50", "along b": "over 50"}, "electron_density_of_states_mass_mₑ": 4.5, "effective_density_of_conduction_states_at_300_K_per_cm3": 2.4e+20, "conduction_bottom_at": "zone-boundary point k = (1, 0, 0)", "distance_to_the_next_conduction_band_of_its_spin_eV": 0.31, "distance_to_the_conduction_bottom_of_the_other_spin_eV": 0.99, "hole_mass_mₑ": 4.2, "hole_masses_by_direction_mₑ": {"along c": 1.4, "along b": "over 50", "normal to the bc plane": "over 50"}, "hole_density_of_states_mass_mₑ": 6.8, "effective_density_of_valence_states_at_300_K_per_cm3": 4.5e+20, "valence_top_at": "zone-boundary point k = (0.5, 0.5, 0)", "distance_to_the_next_valence_band_of_its_spin_eV": 0.13, "distance_to_the_valence_top_of_the_other_spin_eV": 1.22}, "ground_state": {"method": "r²SCAN", "program": "dft", "energy_above_hull_meV_per_atom": 18, "magnetic_order": "ferromagnetic", "kind_of_order_is_decided_in_this_method": false}, "notes_on_the_results": {"notes": ["Electrons, whose edge lies at the zone-boundary point k = (1, 0, 0): 0.40 mₑ along c, 360 normal to the bc plane and 430 along b, with a harmonic mean of 1.21. Their density-of-states mass, that of one band with both spins which would hold as many carriers as all their valleys do, is 4.54 mₑ. At the edge's own wavevector, the next band of its spin lies 0.43 eV higher. Among the states within 0.1 eV of the edge, that vertical distance falls to about 0.31 eV. The other spin's edge lies about 0.99 eV higher.", "Holes, whose edge lies at the zone-boundary point k = (0.5, 0.5, 0): 1.42 mₑ along c, 140 along b and 260 normal to the bc plane, with a harmonic mean of 4.20. Their density-of-states mass, that of one band with both spins which would hold as many carriers as all their valleys do, is 6.82 mₑ. At the edge's own wavevector, the next band of its spin lies 0.37 eV lower. Among the states within 0.1 eV of the edge, that vertical distance falls to about 0.13 eV. The other spin's edge lies about 1.22 eV lower.", "HSE06 puts the conduction bottom at zone-boundary point k = (0.5, 0.5, 0), so the electrons' masses may differ from these.", "The gap of these bands, 0.38 eV, is well under HSE06's, 1.22, so their edges may be other states than the real ones, or have other shapes.", "The remaining notes are on the crystal's structure and ground state.", "The ground state's moments on plutonium are the spins alone, without the orbital moments that spin–orbit coupling brings. The real moments on plutonium, and their order, may be quite different, or they may vanish.", "The magnetic order is undecided, since an order that lay near or below parallel spins in rougher runs has no final run on this structure.", "A distortion to a lower symmetry shifts atoms by up to 0.03 Å, which is averaged out in the structure that is given."], "on_the_method": {"known_error": "We have no test on magnets or on bands as narrow as its holes', whose masses depend strongly on the functional, and whose real carriers often hop as small polarons."}}, "run_times": {"this_property": ["r²SCAN single point with band energies, 7 runs (28 atoms, 90 k-points, spin-polarised): from 4.8 min (bands at 2 k-points) to 18 min (bands at 299 k-points) on 16 vCPUs (Intel Xeon), summing to 59 min.", "BoltzTraP2, band interpolation and Boltzmann transport (28 atoms, 6 bands, 640 irreducible k-points): 18 s on 4 vCPUs (AMD EPYC).", "Together these used 16 vCPU-hours."]}}